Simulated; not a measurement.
{"formula": "Mn2ZnC", "space_group": "P6_3/mmc", "property": "plasma frequency and Fermi velocity", "method": {"name": "r²SCAN", "program": "The DFT code and BoltzTraP2 26.3.1", "known_error": "In our tests on 28 metals, its plasma frequencies missed the measured ones by 13% in the median and were mostly too high, most of all in the magnets Fe and FeSn, at 1.7 and 2.6 times the measured."}, "notes": ["BoltzTraP2 interpolated the bands from 765 irreducible k-points. The sums over the Fermi surface are at 300 K, without spin–orbit coupling. The plasma frequency is Drude's, unscreened. All electrons are taken to have one mean free path λ, which isn't calculated. Correlations that make electrons heavier are left out.", "These are the figures of the magnetic order that is given, and can change much with that order.", "The remaining notes are on the crystal's structure and ground state.", "r²SCAN can give a metal moments that are too large, or that the real one lacks, and can choose the wrong order."], "caution": "The crystal's structure or ground state is in some doubt; see the notes after the results.", "values": {"plasma_frequency_eV": 3.36, "rms_fermi_velocity_1e5_m_per_s": 3.72, "resistivity_times_mean_free_path_1e-16_ohm_m2": 17.5, "lowest_plasma_frequency_eV": 2.4, "highest_plasma_frequency_eV": 3.75, "resistivity_times_mean_free_path_along_best_axis_1e-16_ohm_m2": 14.7, "resistivity_times_mean_free_path_along_worst_axis_1e-16_ohm_m2": 28.5}, "structure": {"cell": {"a": 2.872, "c": 12.804}, "sites": [["Mn", "4f", "1/3", "2/3", 0.5842], ["Zn", "2c", "1/3", "2/3", 0.25], ["C", "2a", 0, 0, 0]], "relaxed_in": "r²SCAN", "starting_structure": "a calculated one, made by putting other elements into a structure from the Materials Project or the Crystallography Open Database and relaxing it with the learned potential PET-OMat"}, "ground_state": {"method": "r²SCAN", "program": "dft", "energy_above_hull_meV_per_atom": 20, "magnetic_order": "antiferromagnetic", "kind_of_order_is_decided_in_this_method": false}, "notes_on_the_results": {"notes": ["The plasma frequency is 3.75 eV in the ab plane and 2.40 along c, with a root mean square of 3.36. On their own k-mesh, these sums have 0.36 states per eV and atom at the Fermi level.", "The resistivity times λ is 14.7 × 10⁻¹⁶ Ω m² in the ab plane and 28.5 along c, with a harmonic mean of 17.5.", "The remaining notes are on the crystal's structure and ground state.", "The magnetic order is undecided, since the lowest states are too close to rank with confidence."]}, "run_times": {"this_property": ["r²SCAN single point with band energies, 5 runs (8 atoms, 1,156 k-points, spin-polarised): from 12 s (bands at 256 k-points) to 18 s (bands at 320 k-points) on 16 vCPUs (AMD EPYC), summing to 80 s.", "BoltzTraP2, band interpolation and Boltzmann transport, 3 runs (8 atoms, 8 bands): from 5 s (111 irreducible k-points) to 7 s (765 irreducible k-points) on 4 vCPUs (AMD EPYC), summing to 17 s.", "Together these used 22 vCPU-minutes."]}}